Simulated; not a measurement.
{"film": "amorphous In–Ga–Zn oxide (In:Ga:Zn = 2:1:3)", "defect": "one added H", "method": "Plane-wave PAW DFT in VASP 6.6.1, with the potentials In_d, Ga_d_GW, Zn, O and H, at 450 eV, in a periodic amorphous cell of about 72 metal atoms, made self-consistent at the one k-point (¼, ¼, ¼). Each run begins with a rough one in PBEsol, which in a charged cell gives a BRMIX warning, as it starts from neutral atoms. Every run is a single point at a structure that r²SCAN relaxed in our DFT code, in a cell that a learned potential had quenched. A defect's structure is a minimum from a search about one site. It needn't be the lowest there, nor its charge the stable one. The cell has one defect for about 100 O, and a uniform background cancels any charge. Its O are matched to the perfect film's by the least movement, which also names any vacant site, and a distance from the defect is from the nearest of that site and its H. r²SCAN and LAK are meta-GGAs, and HSE06 is a screened hybrid. A quadrupole coupling, as NMR sees it, is C_Q = eQV_zz/h, where V_zz is the largest principal value in size of the electric field gradient at the nucleus, with the atoms at rest and no spin. η is that tensor's asymmetry, from 0 to 1, and near 1 the sign of C_Q means little. Q is 2.85783 for ²H, −25.58 for ¹⁷O, 772 for ¹¹⁵In, 107 for ⁷¹Ga and 122 for ⁶⁷Zn, in mb (Pyykkö, Mol. Phys. 116, 1328, 2018), the last good to 8%. The cores are frozen, so their polarisation is left out. The atoms described are any H, any hydroxyl's O, the nearest metal to any H on metal and, where electrons are trapped, the nearby metal or pair of metals whose spheres gain most s electrons in r²SCAN. Beside an H, those must also match the metals that hold the electrons in our DFT code. If that leaves no O or no metal, the most changed one is added, which is that within 4 Å whose 1s level the defect moves most, up or down. In, Ga and Zn count as bonded to O within 2.65, 2.35 and 2.5 Å, and to H within 2.45, 2.2 and 2.25, and H to O within 1.3.", "film's_making": "The film is modelled by 7 cubic, periodic and stoichiometric cells of 162 atoms, with no surface and no hydrogen of their own. A learned potential cooled each from a melt, at 10 K/ps from 1,900 to 700 K, at no pressure. 3 more of this film's cells were dropped for beginning to crystallise. r²SCAN relaxed the cells to zero pressure, though a cube keeps a shear stress of about 1 GPa, and aged them: it put a vacancy (neutral, and +2) or a proton at each O, or a hydride beside each metal atom, relaxed, undid that and relaxed again, and kept any form that was over 0.04 eV lower with no O–O or metal–metal bond. A wider search can still find lower ones. A sputtered or ALD film isn't made so, and its structure may differ.", "known_errors": "Against PySCF's r²SCAN with all electrons in 11 small molecules, the gradients at In, Ga and Zn were on average 10 to 12% too small with the usual potentials, and 2 to 4% with semicore ones, which free the next s and p shells. With either they were about 4% too small at O, and 3% too large at H. In four cells of amorphous InGaZnO₄, semicore potentials raised In's by 10%, Ga's by 9% and Zn's by 4%. No value here is corrected for that. In five defects' cells with the usual potentials, a cutoff of 600 eV or four k-points moved an element's in r²SCAN by under 1% on average. No larger cell was tried, and no second code has repeated a film.", "lab_check": "Against seven measured couplings of Zn, Ga and O in crystalline oxides and hydroxides, r²SCAN's median miss was 20%, which misses our bar of 15%, LAK's 20% and HSE06's 18%. r²SCAN's were 20 to 26% too small at three Ga, 43% at the one Zn, and up to 17% too large at three O. With semicore potentials, which we tried afterwards, its median miss was 18%. We found none at In or H, or in a film.", "series": "Quadrupole couplings: added H atoms in amorphous In–Ga–Zn oxide (In:Ga:Zn = 2:1:3)", "cell": {"name": "cell 5, site 154", "atoms_with_no_defect": "In24 Ga12 Zn36 O90", "side_Å": 12.71, "film's_density_g/cm³": 6.06}, "charge": "+1", "hydrogen_is": "a hydroxyl", "atoms_within_4_Å_of_the_defect_or_described_below,_by_their_numbers_in_this_cell,_xyz_in_Å": "H 162: 0.00 0.00 0.00; O 141: -0.80 -0.07 -0.55; O 154: 1.35 -1.46 0.08; Ga 27: -0.40 1.24 -2.01; In 4: -0.43 -2.39 -0.56; Zn 36: -2.47 0.83 0.21; O 158: -0.54 2.54 -0.53; Zn 52: 0.72 0.19 2.62; O 155: 1.44 0.92 -2.23; O 77: -1.03 -0.51 2.80; In 9: 2.35 -1.06 -1.84; O 96: 2.56 0.36 2.06; O 89: 0.57 -2.10 -2.52; O 119: -0.09 1.98 2.70; Zn 67: -0.75 3.10 1.27; O 161: -3.24 -0.89 0.78; O 153: -1.48 0.37 -3.27; O 95: -2.17 -2.27 -1.82; Zn 56: 2.79 1.99 1.19; Zn 59: -2.35 -1.78 2.24; In 1: 3.02 -1.72 1.34; O 110: -1.52 -3.21 1.25; O 151: -2.67 2.26 1.48; Zn 62: -1.95 1.30 3.01; Zn 41: -1.13 -1.49 -3.33", "about_this_form": ["The film doesn't go back once this defect is undone, so its changes include a lasting rearrangement."], "nuclei": [{"nucleus": "²H of atom 162", "is": "a hydroxyl's H", "neighbours_(and_how_many_O_each_metal_has)": "nearest O at 0.974 and 1.99 Å; its O has Ga at 2.00 Å (5 O), Zn at 2.04 Å (4 O), In at 2.35 Å (6 O)", "C_Q_MHz": {"r²SCAN": 0.272, "LAK": 0.271, "HSE06": 0.274}, "η": {"r²SCAN": 0.04, "LAK": 0.04, "HSE06": 0.04}}, {"nucleus": "¹⁷O of atom 141", "is": "a hydroxyl's O", "neighbours_(and_how_many_O_each_metal_has)": "Ga at 2.00 Å (5 O), Zn at 2.04 Å (4 O), In at 2.35 Å (6 O); H at 0.974 Å", "from_the_defect_Å": 0.97, "in_the_perfect_film": "Ga at 1.93 Å (5 O), Zn at 1.96 Å (4 O), Zn at 2.07 Å (5 O), In at 2.30 Å (6 O)", "moved_from_there_Å": 0.27, "in_the_perfect_film_in_r²SCAN": {"C_Q_MHz": -1.95, "η": 0.76}, "C_Q_MHz": {"r²SCAN": -5.55, "LAK": -5.85, "HSE06": -5.58}, "η": {"r²SCAN": 0.26, "LAK": 0.24, "HSE06": 0.27}}, {"nucleus": "⁶⁷Zn of atom 52", "is": "the most changed metal within 4 Å", "neighbours": "O at 1.89, 1.94, 1.97 and 2.05 Å; nearest metal Zn at 2.73 Å", "from_the_defect_Å": 2.72, "in_the_perfect_film": "O at 2.00, 2.07, 2.08, 2.14 and 2.17 Å; nearest metal Zn at 2.97 Å", "moved_from_there_Å": 1.27, "in_the_perfect_film_in_r²SCAN": {"C_Q_MHz": 17.6, "η": 0.08}, "C_Q_MHz": {"r²SCAN": -27.7, "LAK": -27.8, "HSE06": -29.0}, "η": {"r²SCAN": 0.98, "LAK": 1.0, "HSE06": 0.94}}], "other_atoms_within_4_Å": {"columns": "the atom (and its neighbours), its distance from the defect in Å, C_Q in MHz in the perfect film in r²SCAN, the same here in r²SCAN, LAK and HSE06, and η here in r²SCAN", "rows": ["O 154 (In3, was In3Zn) 1.99 2.62 3.25 2.96 3.51 0.35", "Ga 27 (5 O) 2.39 9.9 -9.5 -9.8 -10.0 0.68", "In 4 (6 O) 2.49 -183 174 172 183 0.84", "Zn 36 (4 O) 2.61 12.3 -16.5 -16.9 -17.5 0.18", "O 158 (Ga2Zn) 2.65 3.07 3.90 3.64 4.09 0.77", "O 155 (InGa2) 2.81 5.04 5.07 4.61 5.39 0.26", "O 77 (Zn4) 3.03 1.85 1.72 1.66 1.76 0.87", "In 9 (6 O) 3.17 -183 -202 -200 -213 0.89", "O 96 (InZn3) 3.31 3.46 -1.95 -1.85 -2.05 0.25", "O 89 (In2Zn2) 3.33 2.15 1.57 1.39 1.72 0.78", "O 119 (Zn4) 3.35 -2.76 1.54 1.44 1.60 0.55", "Zn 67 (4 O) 3.43 18.6 24.4 24.8 24.9 0.50", "O 161 (InZn3) 3.45 -2.92 2.92 2.75 3.04 0.86", "O 153 (InGaZn) 3.61 5.21 4.82 4.53 5.02 0.48", "O 95 (In2GaZn) 3.63 2.32 2.39 2.34 2.46 0.17", "Zn 56 (3 O) 3.63 51.1 51.1 51.6 52.2 0.73", "Zn 59 (5 O) 3.70 12.0 16.7 17.1 17.1 0.43", "In 1 (6 O) 3.73 124 113 112 116 0.44", "O 110 (In2Zn2) 3.77 -3.38 -3.34 -3.21 -3.56 0.61", "O 151 (Zn4) 3.80 1.63 -1.53 -1.44 -1.61 0.88", "Zn 62 (4 O) 3.82 31.6 32.7 33.2 33.1 0.55", "Zn 41 (4 O) 3.82 -19.2 -19.7 -19.8 -20.6 0.53"]}, "run_times": ["r²SCAN ground state, with core levels and field gradients, in VASP, 2 runs (162 to 163 atoms): 600 to 614 s each on 16 vCPUs (AMD EPYC).", "LAK ground state, with core levels and field gradients, in VASP (163 atoms): 689 s on 16 vCPUs (Intel Xeon).", "HSE06 ground state, with core levels and field gradients, in VASP (163 atoms): 2,703 s on 16 vCPUs (Intel Xeon)."]}